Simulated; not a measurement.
{"formula": "Hf2Rh5Ge", "space_group": "Pbam", "property": "plasma frequency and Fermi velocity", "method": {"name": "r²SCAN", "program": "The DFT code and BoltzTraP2 26.3.1", "known_error": "In our tests on 28 metals, its plasma frequencies missed the measured ones by 13% in the median and were mostly too high, most of all in the magnets Fe and FeSn, at 1.7 and 2.6 times the measured."}, "notes": ["BoltzTraP2 interpolated the bands from 396 irreducible k-points. The sums over the Fermi surface are at 300 K, without spin–orbit coupling. The plasma frequency is Drude's, unscreened. All electrons are taken to have one mean free path λ, which isn't calculated. Correlations that make electrons heavier are left out."], "structure": {"cell": {"a": 5.524, "b": 10.843, "c": 4.028}, "sites": [["Hf", "4g", 0.1818, 0.1403, 0], ["Rh", "2b", 0, 0, 0.5], ["Rh", "4g", 0.1895, 0.3927, 0], ["Rh", "4h", 0.0642, 0.7442, 0.5], ["Ge", "2d", 0, 0.5, 0.5]], "relaxed_in": "r²SCAN", "starting_structure": "a calculated one from the Alexandria database"}, "values": {"plasma_frequency_eV": 2.61, "rms_fermi_velocity_1e5_m_per_s": 2.98, "resistivity_times_mean_free_path_1e-16_ohm_m2": 22.7, "lowest_plasma_frequency_eV": 1.97, "highest_plasma_frequency_eV": 3.13, "resistivity_times_mean_free_path_along_best_axis_1e-16_ohm_m2": 15.5, "resistivity_times_mean_free_path_along_worst_axis_1e-16_ohm_m2": 42.5}, "ground_state": {"method": "r²SCAN", "program": "dft", "energy_above_hull_meV_per_atom": 0, "magnetic_order": "none"}, "notes_on_the_results": {"notes": ["The plasma frequency is 3.13 eV along a, 2.60 along c and 1.97 along b, with a root mean square of 2.61. On their own k-mesh, these sums have 0.44 states per eV and atom at the Fermi level.", "The resistivity times λ is 15.5 × 10⁻¹⁶ Ω m² along a, 22.6 along c and 42.5 along b, with a harmonic mean of 22.7."]}, "run_times": {"this_property": ["r²SCAN single point with band energies, 5 runs (16 atoms, 180 k-points): from 12 s (bands at 64 k-points) to 43 s (bands at 320 k-points) on 16 vCPUs (AMD EPYC), summing to 2.6 min.", "BoltzTraP2, band interpolation and Boltzmann transport, 3 runs (16 atoms, 8 bands): from 3 s (64 irreducible k-points) to 3 s (396 irreducible k-points) on 4 vCPUs (AMD EPYC), summing to 9 s.", "Together these used 42 vCPU-minutes."]}}